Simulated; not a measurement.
{"formula": "Zr2CoSi", "space_group": "Pmc2_1", "property": "relaxed structure and formation energy", "method": {"name": "r²SCAN", "program": "dft", "known_error": "On magnetic metals in our tests, it missed measured formation enthalpies by 0.08 eV per atom and volumes by 2% on average. Its competing phases and elements may have used any of our builds. Put on one zero, their energies agreed within 0.13 meV per atom in nine of ten, but about one magnetic run in fifty ended in another state."}, "notes": ["A learned potential took the relaxation's first steps, and DFT finished it. No distortion of lower symmetry was looked for, except any that an order of spins or orbitals brings, so the crystal may be unstable against one.", "The hull is built from a list of measured and predicted phases of these elements, in the same method. Most of those were relaxed by a learned potential and then loosely by DFT, which in a few left the potential's cell as it was.", "In our tests the cohesive energies of 22 transition metals missed by 0.4 eV per atom on average, and a compound carries its elements' errors in proportion.", "The states at the Fermi level are averaged over about 0.1 eV.", "A label such as Zr1 counts that element's sites, in the structure's order.", "The formation energy is relative to ω-Zr (lower in r²SCAN than its usual form), ferromagnetic fcc Co (lower in r²SCAN than its usual form) and diamond Si.", "Our list of phases has no other structure of this formula, so none was compared.", "r²SCAN puts the magnetic metals Cr, Fe and Co too low in energy beside many of their compounds, so one that has been made can seem unstable, most of all where that element is among its competing phases. In our tests, the formation energies of CoSb, Co₂P, Zr₂Co, HfCo₂, FeGe, FeSi and Cr₃Si lay about 0.1 to 0.2 eV per atom above measured ones, but those of Pt's alloys with Cr or Fe (CrPt₃, FePt, FePt₃ and Fe₃Pt) lay about as far below.", "r²SCAN can give a metal moments that are too large, or that the real one lacks, and can choose the wrong order."], "structure": {"cell": {"a": 3.821, "b": 5.359, "c": 6.826}, "sites": [["Zr", "2a", 0, 0.128, 0], ["Zr", "2b", 0.5, 0.3835, 0.3505], ["Co", "2a", 0, 0.3929, 0.6258], ["Si", "2b", 0.5, 0.1237, 0.7107]], "relaxed_in": "r²SCAN", "before_relaxation": {"source": "a calculated one from the Open Quantum Materials Database", "space_group": "Pmc2_1", "cell": {"a": 3.815, "b": 5.329, "c": 6.798}, "sites": [["Zr", "2a", 0, 0.1305, 0], ["Zr", "2b", 0.5, 0.3863, 0.3497], ["Co", "2a", 0, 0.3825, 0.6247], ["Si", "2b", 0.5, 0.1199, 0.711]]}}, "values": {"formation_energy_eV_per_atom": -0.626, "energy_above_hull_meV_per_atom": 70, "cohesive_energy_eV_per_atom": 5.82, "band_gap_eV": 0.0, "states_at_fermi_level_per_eV_per_atom": 0.52, "unenhanced_sommerfeld_coefficient_mJ_per_K2_per_mol_of_atoms": 1.22, "density_g_per_cm3": 6.4, "volume_Å3_per_atom": 17.47, "magnetic_order": "antiferromagnetic", "kind_of_order_is_decided_in_this_method": true, "net_moment_μB_per_formula_unit": 0.0, "dimensions_of_bonding": 3, "is_polar": true, "nearest_neighbours_Å": {"Co–Si": 2.46, "Zr–Co": 2.68}, "neighbours": {"Zr1": "3 Co (1 at 2.71 and 2 at 2.92 Å), 4 Si at 2.75 Å and 8 Zr at 3.35 to 3.68 Å", "Zr2": "4 Co (2 at 2.68 and 2 at 2.73 Å), 3 Si (1 at 2.81, 1 at 2.83 and 1 at 2.88 Å) and 8 Zr at 3.35 to 3.63 Å", "Co": "2 Si at 2.46 Å and 7 Zr at 2.68 to 2.92 Å", "Si": "2 Co at 2.46 Å (102° apart) and 7 Zr at 2.75 to 2.88 Å"}, "shortest_distances_of_other_pairs_Å": {"Co–Co": 3.6, "Si–Si": 3.66}, "lowest_mixture_of_other_formulas": [{"formula": "Zr3Si2", "space_group": "P4/mbm", "share_of_atoms": 0.417, "formation_energy_eV_per_atom": -0.928, "structure_is_from": "the Materials Project"}, {"formula": "ZrCo", "space_group": "Pm-3m", "share_of_atoms": 0.333, "formation_energy_eV_per_atom": -0.318, "structure_is_from": "the Materials Project"}, {"formula": "ZrCoSi", "space_group": "Pnma", "share_of_atoms": 0.25, "formation_energy_eV_per_atom": -0.814, "structure_is_from": "the Materials Project"}], "energy_above_that_mixture_meV_per_atom": 70}, "notes_on_the_results": {"notes": ["The relaxed crystal is itself among the listed phases, one from OQMD."]}, "run_times": {"relaxation_and_ground_state": ["The learned potential PET-OMat, first guess at the structure, which DFT may not use (8 atoms): 11 s on 4 vCPUs (AMD EPYC).", "r²SCAN single point, 6 runs (8 atoms): from 13 s (72 k-points, spin-polarised) to 34 s (300 k-points, spin-polarised, light settings) on 4 vCPUs, summing to 2.3 min.", "r²SCAN single point, 14 runs (spin-polarised): from 11 s (8 atoms, 320 k-points, light settings) to 58 s (16 atoms, 360 k-points) on 16 vCPUs (AMD EPYC), summing to 5.5 min.", "r²SCAN relaxation, 3 runs (spin-polarised): from 17 s (8 atoms, 280 k-points, 5 steps) to 67 s (16 atoms, 189 k-points, 6 steps) on 16 vCPUs (AMD EPYC), summing to 2.0 min.", "r²SCAN single point with band energies (16 atoms, 360 k-points, bands at 154 k-points, spin-polarised): 82 s on 16 vCPUs (AMD EPYC).", "Together these used 2.5 vCPU-hours."]}}